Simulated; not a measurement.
{"formula": "Y4Bi2S9", "space_group": "P-3c1", "property": "refractive index and optical absorption", "method": {"name": "r²SCAN with spin–orbit coupling, by independent particles, with the shift that would give HSE06's gap without the coupling, and without excitons, local fields or phonons", "program": "dft", "known_error": "In our tests it missed 15 measured gaps of compounds of Tl, Pb or Bi by 0.4 eV on average, mostly too low, and eight refractive indices were 4% too high."}, "notes": ["Each transition is smeared by 0.1 eV, which limits how well an onset is placed.", "The remaining notes are on the crystal's structure and ground state.", "Without spin–orbit coupling, the gap in r²SCAN+rVV10 of a compound of Pb, Bi or Po can be far wider than the real one, as it is in PbTe and Bi₂Te₃.", "With spin–orbit coupling a gap in r²SCAN+rVV10 is usually too narrow, so it needn't be nearer the real one than the gap without."], "structure": {"cell": {"a": 6.946, "c": 18.484}, "sites": [["Y", "4d", "1/3", "2/3", 0.017], ["Y", "4d", "1/3", "2/3", 0.3157], ["Bi", "4c", 0, 0, 0.1479], ["S", "6f", 0.3064, 0, 0.25], ["S", "12g", 0.0303, 0.3755, 0.9162]], "relaxed_in": "r²SCAN+rVV10", "starting_structure": "a calculated one from the Alexandria database"}, "values": {"refractive_index_at_long_wavelengths": 2.76, "electronic_permittivity": 7.61, "refractive_index_at_589_nm": 3.2, "refractive_index_at_589_nm_by_polarisation": {"across c": 3.21, "along c": 3.17}, "birefringence_at_long_wavelengths": 0.055, "birefringence_at_589_nm": 0.042, "abbe_number": null, "onset_of_direct_absorption_at_1_per_μm_eV": 2.25, "onset_above_band_gap_eV": 0.07, "onset_of_direct_absorption_at_10_per_μm_eV": 2.57, "direct_absorption_at_589_nm_per_μm": 0, "efficiency_of_an_ideal_solar_cell_0.5_μm_thick_by_direct_absorption_percent": 17.1}, "ground_state": {"method": "r²SCAN+rVV10", "program": "dft", "energy_above_hull_meV_per_atom": 40, "magnetic_order": "none"}, "notes_on_the_results": {"notes": ["Every transition is moved up by 0.38 eV, which without the coupling would make the least direct gap 3.07 eV, as in HSE06. The coupling narrows r²SCAN's least direct gap by 0.89 eV, to 1.80 eV, which the shift makes 2.18 eV. The band gap is taken as 2.18 eV too, since the change in r²SCAN's would leave the one in HSE06 at 2.22 eV, above that direct gap.", "The polarisations' onsets lie close together: their spread, from where one reaches 1 per μm to where all do, is 0.01 eV.", "Up to 9 eV, the mean ε₂, smoothed by 0.1 eV, has a peak of 10 at 4.3 eV.", "The mean index rises by 0.6735 from 656 to 486 nm, for an Abbe number of 3.3, which doesn't count, since the crystal absorbs at or near those wavelengths.", "Sunlight (AM1.5G) offers 11.0 mA/cm² above the band gap of 2.18 eV, of which a film 500 nm thick on a mirror, with no reflection at its front, absorbs 9.9. With only the radiative loss of a perfect absorber with that gap, a film's efficiency would be 17.1%.", "Without the coupling, by the same functional and shift, absorption would reach 1 per μm at 3.07 eV, which is 0.21 eV above its band gap of 2.86 eV; the index at 589 nm would be 2.94; the Abbe number would be 7.7; a film's efficiency would be 3.4%."]}, "run_times": {"this_property": ["r²SCAN single point (30 atoms, 36 k-points): 19 s on 4 vCPUs (AMD EPYC).", "r²SCAN single point (30 atoms, 54 k-points): 12 s on 16 vCPUs (AMD EPYC).", "r²SCAN single point with band energies, 2 runs (30 atoms, 36 k-points): 9 s (bands at 6 k-points) and 16 s (bands at 15 k-points) on 16 vCPUs (AMD EPYC).", "HSE06 single point with band energies (30 atoms, 36 k-points, bands at 4 k-points): 64 s on 32 vCPUs (AMD EPYC).", "r²SCAN+SOC single point with band energies (30 atoms, 36 k-points, with a search for the band edges over many further k-points): 24 s on 16 vCPUs (AMD EPYC).", "r²SCAN+SOC single point with independent-particle optics (30 atoms, 36 k-points, 972-point k-mesh for the optics, 614 bands): 16 min on 16 vCPUs (AMD EPYC).", "r²SCAN single point with independent-particle optics (30 atoms, 36 k-points, 972-point k-mesh for the optics, 307 bands): 2.0 min on 16 vCPUs (AMD EPYC).", "r²SCAN single point with independent-particle optics (30 atoms, 36 k-points, 307 bands, k·p interpolation between the k-points): 3.3 min on 4 vCPUs (AMD EPYC).", "Together these used 6.0 vCPU-hours."]}}